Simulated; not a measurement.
{"formula": "Ag2InSiTe4", "space_group": "Fmm2", "property": "Bader charges", "method": {"name": "r²SCAN+rVV10, with Bader's analysis of the density", "program": "our DFT code", "known_error": "In our tests on over 100 crystals, our DFT code's and VASP's mean charges of an element differed by 0.01 e in the median, and by about 0.3 e at most, in perchlorates, where our DFT code's match a calculation with all the electrons."}, "notes": ["A Bader charge is not an oxidation state: in a salt it's usually smaller, and in an alloy it also counts how the atoms share the space.", "Our own script averages the atoms' charges, and gives any maximum of the density on a bond between two like atoms of a non-metal or metalloid to those atoms.", "Electrons between the atoms, as in an electride, count as an atom's unless the density has a maximum there.", "The values leave out spin–orbit coupling."], "values": {"mean_charges_e": {"Ag": 0.14, "In": 0.68, "Si": 0.8, "Te": -0.44}, "mean_basin_volumes_Å3": {"Ag": 25.0, "In": 28.1, "Si": 17.5, "Te": 39.1}}, "structure": {"cell": {"a": 8.727, "b": 9.669, "c": 11.945}, "sites": [["Ag", "8b", 0.25, 0.25, 0], ["In", "4a", 0, 0, 0.2359], ["Si", "4a", 0, 0, 0.759], ["Te", "8c", 0, 0.2199, 0.6432], ["Te", "8d", 0.2317, 0, 0.8893]], "relaxed_in": "r²SCAN+rVV10", "starting_structure": "a calculated one from the Alexandria database"}, "ground_state": {"method": "r²SCAN+rVV10", "program": "our DFT code", "energy_above_hull_meV_per_atom": 106, "magnetic_order": "none"}, "run_times": {"this_property": ["Our DFT code, r²SCAN+rVV10 single point with Bader charges (8 atoms, 432 k-points): 17 s on 16 vCPUs (AMD EPYC)."]}}